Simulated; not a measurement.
{"formula": "FeGa2S4", "space_group": "I-42m", "property": "infrared spectrum", "method": {"name": "r²SCAN, from the harmonic vibrations at Γ and the Born charges, with those charges from Berry phases, and with the electronic permittivity in HSE06", "program": "dft", "known_error": "In our tests of r²SCAN on 200 measured infrared and Raman lines of 41 crystals, half of the frequencies were within 1.6% and nine in ten within 7%, soft ones worst, but no intensity was compared with a measurement; none of those tests was on a magnet."}, "notes": ["In our tests HSE06's electronic permittivity was 5% below the measured one in MnO, and 7 to 25% below PBEsol+U's in four oxides.", "By symmetry, the optical modes are 2A1 + 2B1, seen in Raman spectra alone; 3B2 + 5E, seen in both Raman and infrared spectra; and A2, seen in neither.", "Only a few kinds of bond are examined in naming a mode's motion, so it may also stretch others.", "The magnetic order has less symmetry than the atoms, and the modes are averaged over its domains, so any splitting that it causes is left out.", "The lines are at their harmonic, transverse frequencies. Stability away from Γ wasn't calculated. Intensities are areas, averaged over directions and for a mole of the formula as it's written. A relative one has the largest as 100, and is null where symmetry forbids the line. Brackets give the direction of the field that is absorbed. Only the main shares of the kinetic energy are given.", "The remaining notes are on the crystal's structure and ground state.", "r²SCAN can choose the wrong magnetic order, or give one to a crystal that really has none."], "caution": "The crystal's structure or ground state is in some doubt; see the notes after the results.", "structure": {"cell": {"a": 5.178, "c": 10.967}, "sites": [["Fe", "2a", 0, 0, 0], ["Ga", "4d", 0, 0.5, 0.25], ["S", "8i", 0.2437, 0.2437, 0.3759]], "relaxed_in": "r²SCAN", "starting_structure": "a calculated one from the Alexandria database"}, "values": {"infrared_active_lines": 8, "strongest_line_cm-1": 324, "its_intensity_km_per_mol": 1218, "total_intensity_km_per_mol": 1984, "highest_polar_longitudinal_frequency_cm-1": 399, "lines": [{"frequency_cm-1": 107, "symmetry": "E (⊥ c)", "relative_intensity": 4, "raman_active": true, "kinetic_energy": "Fe 35%, S 34%, Ga 31%"}, {"frequency_cm-1": 116, "symmetry": "B1", "relative_intensity": null, "raman_active": true, "kinetic_energy": "Ga 83%, S 17%"}, {"frequency_cm-1": 148, "symmetry": "E (⊥ c)", "relative_intensity": 2, "raman_active": true, "kinetic_energy": "Ga 59%, S 35%"}, {"frequency_cm-1": 172, "symmetry": "B2 (∥ c)", "relative_intensity": 1, "raman_active": true, "kinetic_energy": "Fe 53%, S 41%"}, {"frequency_cm-1": 221, "symmetry": "A1", "relative_intensity": null, "raman_active": true, "kinetic_energy": "S 100%"}, {"frequency_cm-1": 270, "symmetry": "E (⊥ c)", "relative_intensity": 9, "raman_active": true, "kinetic_energy": "S 39%, Fe 31%, Ga 30%"}, {"frequency_cm-1": 300, "symmetry": "B2 (∥ c)", "relative_intensity": 0, "raman_active": true, "kinetic_energy": "S 59%, Fe 27%", "motion": "stretches Fe–S"}, {"frequency_cm-1": 324, "symmetry": "E (⊥ c)", "relative_intensity": 100, "raman_active": true, "kinetic_energy": "S 72%, Ga 25%", "motion": "stretches Ga–S"}, {"frequency_cm-1": 335, "symmetry": "A2", "relative_intensity": null, "raman_active": false, "kinetic_energy": "S 100%", "motion": "stretches Ga–S"}, {"frequency_cm-1": 336, "symmetry": "A1", "relative_intensity": null, "raman_active": true, "kinetic_energy": "S 100%"}, {"frequency_cm-1": 336, "symmetry": "E (⊥ c)", "relative_intensity": 0, "raman_active": true, "kinetic_energy": "S 81%", "motion": "stretches Ga–S and Fe–S"}, {"frequency_cm-1": 352, "symmetry": "B2 (∥ c)", "relative_intensity": 46, "raman_active": true, "kinetic_energy": "S 60%, Ga 37%", "motion": "stretches Ga–S"}, {"frequency_cm-1": 364, "symmetry": "B1", "relative_intensity": null, "raman_active": true, "kinetic_energy": "S 83%, Ga 17%", "motion": "stretches Ga–S"}]}, "ground_state": {"method": "r²SCAN", "program": "dft", "energy_above_hull_meV_per_atom": 0, "magnetic_order": "antiferromagnetic"}, "notes_on_the_results": {"notes": ["The Born charges, as means over directions and each element's atoms, are 1.64 for Fe, 2.64 for Ga and −1.73 for S. A line's dipole needn't follow from the mean Born charges, since their principal values run from −2.38 to −0.89 for S.", "The remaining notes are on the crystal's structure and ground state.", "Without a U, the gap in r²SCAN of a compound with moments on an open d shell can be several times too narrow."]}, "run_times": {"this_property": ["r²SCAN finite-difference Γ-point phonons with their ground state (14 atoms, 100 k-points, spin-polarised): 13 min on 16 vCPUs (Intel Xeon).", "r²SCAN single point with Berry-phase polarisation, 22 runs (14 atoms, 7×7×7 k-mesh, spin-polarised): 22 s to 2.1 min each on 16 vCPUs, summing to 22 min.", "HSE06 single point (14 atoms, 30 k-points, spin-polarised): 35 s on 16 vCPUs (AMD EPYC).", "HSE06 DFPT permittivity and Born charges with their ground state (14 atoms, 30 k-points, further k-points of its own for the field's response, spin-polarised): 7.1 min on 32 vCPUs (Intel Xeon).", "Together these used 13 vCPU-hours."]}}